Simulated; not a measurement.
{"material": "amorphous Si₆₁Al₃₀Ge₉ oxide", "nominal_atomic_percent": {"Al": 10.53, "Ge": 3.16, "O": 64.91, "Si": 21.4}, "how_its_cells_were_made": "The learned potential PET-MAD-S 1.6 cooled 6 melts of about 99 atoms (starting temperature 3900 to 4300 K) at 85 to 95 K/ps, with its pressure corrected to DFT's, to 45% of their starting temperature, and then to 300 K in a few ps. VASP, in r²SCAN+rVV10 without spin, then relaxed each glass's atoms and volume at 0 K. Springs kept the hot anions from pairing. So fast a quench leaves more disorder than a real glass has, and the composition may really crystallise or unmix.", "cell": "Number 6 of 6. One cell's values scatter about the glass's.", "atoms_in_the_cell": {"Al": 10, "Ge": 4, "O": 65, "Si": 21}, "structure": {"method": "A learned potential's quench, last relaxed in r²SCAN+rVV10 by our DFT code.", "cubic_cell_side_angstrom": 11.324, "positions_angstrom": {"Al": [[0.49, 10.64, 1.26], [6.24, 6.83, 5.15], [10.09, 9.41, 11.13], [9.12, 1.05, 0.74], [7.98, 0.06, 3.6], [5.73, 5.28, 8.1], [4.64, 3.72, 0.17], [6.61, 1.44, 1.67], [5.02, 7.83, 7.63], [4.1, 2.03, 2.26]], "Ge": [[7.09, 2.54, 9.88], [3.12, 9.28, 5.29], [10.08, 4.3, 5.67], [5.27, 7.69, 1.92]], "O": [[1.79, 0.3, 7.94], [8.05, 4.31, 2.26], [9.67, 4.73, 7.3], [1.64, 9.94, 5.86], [9.77, 2.51, 1.38], [9.36, 9.22, 9.62], [5.52, 7.94, 4.01], [1.49, 5.93, 3.18], [10.95, 2.82, 5.37], [8.67, 9.41, 3.54], [5.5, 2.87, 1.49], [1.93, 7.98, 1.68], [9.49, 0.38, 8.92], [4.52, 9.29, 1.95], [2.72, 7.55, 10.52], [4.69, 6.6, 9.0], [5.13, 3.77, 7.6], [10.32, 11.15, 0.34], [3.95, 8.77, 6.7], [7.39, 5.35, 8.52], [8.72, 9.89, 7.12], [11.17, 9.95, 2.71], [0.64, 9.3, 11.29], [6.44, 10.29, 3.65], [10.58, 4.75, 2.69], [9.25, 0.78, 4.46], [7.33, 8.37, 5.41], [0.88, 2.27, 10.82], [9.53, 8.55, 1.17], [5.24, 7.32, 0.17], [0.47, 4.64, 9.79], [2.22, 2.88, 8.67], [11.24, 9.88, 7.93], [3.06, 0.93, 10.14], [6.78, 1.58, 3.52], [9.76, 6.27, 9.4], [5.96, 1.9, 5.94], [4.19, 2.28, 3.94], [8.72, 7.22, 7.21], [11.04, 2.45, 8.45], [9.76, 4.87, 0.24], [4.11, 1.32, 7.67], [11.16, 0.41, 6.16], [5.53, 6.39, 6.65], [4.96, 0.46, 2.04], [3.87, 10.53, 4.27], [0.28, 6.76, 11.24], [1.81, 0.43, 1.19], [8.73, 2.89, 9.41], [5.86, 3.7, 10.26], [4.0, 6.51, 2.43], [11.02, 5.64, 5.1], [7.0, 8.03, 2.17], [3.78, 5.14, 11.07], [10.53, 7.41, 3.29], [8.01, 0.29, 1.87], [7.44, 1.58, 0.01], [7.49, 6.12, 4.21], [6.51, 1.63, 8.52], [3.19, 2.59, 0.83], [8.63, 3.87, 4.81], [2.64, 7.98, 4.26], [6.13, 3.99, 4.2], [9.05, 1.88, 6.85], [6.53, 8.62, 7.91]], "Si": [[5.72, 2.44, 4.45], [1.44, 7.86, 0.15], [10.08, 1.45, 5.63], [10.01, 8.82, 2.68], [7.6, 4.58, 3.81], [2.56, 7.11, 2.91], [9.53, 1.91, 8.38], [0.79, 3.12, 9.43], [4.1, 6.64, 10.58], [0.84, 10.78, 6.95], [4.87, 10.44, 3.0], [7.83, 8.55, 6.99], [2.8, 1.35, 8.57], [7.1, 8.7, 3.7], [5.44, 2.21, 7.44], [10.71, 5.62, 10.51], [2.19, 1.5, 0.06], [9.71, 10.18, 8.39], [11.23, 5.97, 3.53], [9.55, 4.08, 1.64], [8.85, 5.88, 8.12]]}}, "density": {"method": "The volume that VASP's r²SCAN+rVV10 gave after the learned potential's quench.", "known_error": "It was 4% from the measured density (root mean square) in 45 oxide glasses and dense films.", "g_per_cm3": 2.5}, "thermal_conductivity": {"method": "Calculated by the harmonic theory of Allen and Feldman, in r²SCAN+rVV10 without spin, by our plane-wave PAW DFT code. That relaxed the cell's atoms again at its volume, to 0.003 eV/Å, and found its force constants by perturbation theory, at 500 eV and Γ. They were interpolated to 4×4×4 wavevectors, with the long-ranged forces of the Born charges. A mode's diffusivity sums its couplings to the others by the heat flux, and we gave that sum's delta function a Gaussian's standard deviation of 1.5 meV, which is four spacings of the lower half of the modes. The modes have Bose–Einstein statistics, and the structure is frozen at every temperature. Anharmonicity, the long free paths of sound waves, any electrons' heat and a film's interfaces are left out.", "known_error": "It usually reads low, and it failed its check on films. For about 55 bulk oxide glasses at room temperature, it gave a median 0.8 of the measured value, and 0.65 to 1.1 for eight in ten. About a quarter of those were measured as diffusivities, which we multiplied by our own heat capacities. For 19 oxide and nitride films the median was 0.8 too, but that range was 0.5 to 1.6, and it predicted the changes between one laboratory's films no better than assuming none. In–Zn and In–Ga–Zn oxides read 0.45 to 0.75, and no oxide of Hf or Zr could be checked. Other temperatures are nearly unchecked, and the cold values can be much lower still, as Si₃N₄'s was at 100 K.", "at_300_k_w_per_m_k": 0.829, "along_x_y_and_z_at_300_k_w_per_m_k": [0.858, 0.803, 0.827], "by_temperature_w_per_m_k": {"100 K": 0.42, "150 K": 0.582, "200 K": 0.692, "250 K": 0.771, "300 K": 0.829, "400 K": 0.908, "500 K": 0.957, "600 K": 0.989}}, "dielectric_response": {"method": "Perturbation theory in r²SCAN+rVV10 by our DFT code, on a shifted 2×2×2 mesh, with the ions' part from the harmonic modes at Γ. One soft mode can dominate that part in a cell.", "known_error": "These weren't themselves checked against measurements. In 356 oxide cells both constants were a median 2% above those of a method in VASP, whose static constant erred by about 25% against measured oxides. That one was 1.6 to 1.8 times too high for five of nine films with much La or Zr, and only 0.4 to 0.6 of the four highest measured constants, those of Nb₂O₅, SrTa₂O₆, LaLuO₃ and a bismuth borate.", "electronic_dielectric_constant": 2.28, "static_dielectric_constant": 4.62, "mean_born_charges_e": {"Al": 2.64, "Ge": 3.2, "O": -1.64, "Si": 3.21}}, "run_times": ["r²SCAN+rVV10 relaxation, perturbation theory with a field and Allen–Feldman sums in our DFT code (100 atoms): 424 s on 16 vCPUs (AMD EPYC)."]}